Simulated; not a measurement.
{"formula": "Ru2TiSi", "space_group": "Fm-3m", "property": "Seebeck coefficient against doping and temperature", "of": {"carriers": "electrons"}, "method": {"name": "Boltzmann equation at a constant relaxation time, on HSE06's bands with spin–orbit coupling, as our own script fitted them to its levels and r²SCAN's", "program": "The DFT code and BoltzTraP2 26.3.1", "known_error": "In our tests on five undoped semimetals at 300 K, it had the wrong sign in two, and missed the measured coefficients by 8 to 79 μV/K, while it gave another, Fe₂VAl, a false gap of about 1 eV. In later tests with the DFT code on ScAs and WSi₂, whose bands overlap by over 1 eV, it had the right signs, and missed their small coefficients by up to 7 μV/K. In our tests on 16 doped crystals with gaps under 1 eV in r²SCAN, it missed 66 measured coefficients by 20 μV/K in the median, and nine in ten by under 70."}, "notes": ["BoltzTraP2 interpolated the bands from 80 k-points that symmetry leaves distinct, and misses further points near the edges by about 1 meV.", "In an intermetallic compound of a transition metal, HSE06 can make the gap far too wide.", "Each mass is that of one parabolic band with as many electrons and the same conductivity or Seebeck coefficient. Those are of the electrons alone, and count the undoped crystal's own among them.", "While one sign of carrier conducts, the coefficient depends on how the relaxation time changes with energy, and not on its length. The second set of values has scattering in proportion to the density of states, which in doped crystals missed measurements by more, nearly always falling short, and sometimes had the wrong sign.", "Doping only moves the Fermi level in the static crystal's bands, which is crude at 10²¹ per cm³. Phonon drag and polarons are left out, and whether the crystal can be so doped or so heated isn't calculated.", "The remaining notes are on the crystal's structure and ground state.", "In an intermetallic compound, boride, carbide or silicide of a transition metal, the gap in r²SCAN can be too wide as well as too narrow."], "caution": "Some of these results are doubtful; see the notes after them.", "structure": {"cell": {"a": 5.96}, "sites": [["Ru", "8c", 0.25, 0.25, 0.25], ["Ti", "4a", 0, 0, 0], ["Si", "4b", 0.5, 0.5, 0.5]], "relaxed_in": "r²SCAN", "starting_structure": "a calculated one from the Materials Cloud three-dimensional crystals database, as copied in the data set Massive Atomic Diversity"}, "values": {"net_doping_per_cm3": [1e+18, 1e+19, 1e+20, 1e+21], "seebeck_coefficient_microvolt_per_K": {"300 K": [-480, -285, -113, -28], "600 K": [-567, -374, -188, -72], "900 K": [-172, -426, -250, -122]}, "seebeck_coefficient_with_scattering_by_density_of_states_microvolt_per_K": {"300 K": [-428, -236, -77, 6], "600 K": [-506, -320, -137, 2], "900 K": [97, -341, -180, -21]}, "conductivity_over_relaxation_time_1e18_per_ohm_m_s": {"300 K": [0.064, 0.63, 6.1, 45], "600 K": [0.06, 0.59, 5.7, 42], "900 K": [0.12, 0.53, 5.0, 37]}, "undoped_seebeck_coefficient_microvolt_per_K": {"600 K": 152, "900 K": 128}, "undoped_seebeck_coefficient_with_scattering_by_density_of_states_microvolt_per_K": {"600 K": 419, "900 K": 304}, "undoped_conductivity_over_relaxation_time_1e18_per_ohm_m_s": {"600 K": 0.0063, "900 K": 0.12}, "undoped_carriers_of_each_sign_per_cm3": {"600 K": 4e+16, "900 K": 8.1e+17}, "fermi_level_above_the_conduction_band_bottom_eV": {"300 K": [-0.08, -0.02, 0.08, 0.34], "600 K": [-0.22, -0.09, 0.05, 0.31], "900 K": [-0.35, -0.2, -0.01, 0.26]}, "conductivity_mass_in_electron_masses": {"300 K": [0.44, 0.44, 0.46, 0.63], "600 K": [0.47, 0.48, 0.49, 0.68], "900 K": [0.54, 0.54, 0.56, 0.77]}, "seebeck_mass_in_electron_masses": {"300 K": [0.9, 0.9, 0.9, 0.92], "600 K": [0.92, 0.92, 0.93, 1.2], "900 K": [1.0, 1.0, 1.1, 1.5]}, "highest_power_factor_over_relaxation_time_1e10_W_per_m_K2_s": {"300 K": 8.0, "600 K": 22, "900 K": 54}, "doping_at_that_power_factor_per_cm3": {"300 K": 7e+19, "600 K": 1e+21, "900 K": 1e+21}, "seebeck_coefficient_at_that_power_factor_microvolt_per_K": {"300 K": -138, "600 K": -72, "900 K": -122}, "with_a_coefficient_of_at_least_100_microvolt_per_K": {"highest_power_factor_over_relaxation_time_1e10_W_per_m_K2_s": {"600 K": 22}, "doping_at_that_power_factor_per_cm3": {"600 K": 2e+20}, "seebeck_coefficient_at_that_power_factor_microvolt_per_K": {"600 K": -135}}, "gap_of_these_bands_eV": 0.71}, "ground_state": {"method": "r²SCAN", "program": "dft", "energy_above_hull_meV_per_atom": 0, "magnetic_order": "none"}, "notes_on_the_results": {"notes": ["The bands are r²SCAN's, corrected by a fit to HSE06's own levels at 58 k-points. Near the edges the fit misses a point that is left out of it by about 2 meV, on average.", "The bands have a gap of 0.71 eV, against a gap of 0.08 eV in r²SCAN with spin–orbit coupling.", "Within 0.3 eV of their bottom, the conduction bands have minima at X (3 valleys). Valleys with a barrier of under 15 meV between them count as one.", "The undoped crystal's own electrons and holes change the coefficient by 10 μV/K or more up to 10¹⁹ per cm³ at 900 K, and the second set's often at heavier doping and lower temperature too. Those values hang on the gap, and on giving electrons and holes the same relaxation time.", "The undoped values hang on the gap, and the coefficient above all on the assumption that electrons and holes have the same relaxation time. At 600 K they hold only for a perfect crystal, since a real one's defects can outnumber so few carriers. At 300 K the gap is too wide for the sums to give them.", "The highest power factor is sought among the dopings of 10¹⁷ to 10²¹ per cm³ that give the coefficient the carriers' own sign, and leave the Fermi level within 0.5 eV of the gap. At 600 and 900 K it is still rising at one of those limits. At 600 K its coefficient is under 100 μV/K in size, so the carriers' own conduction of heat would leave a poor thermoelectric."]}, "run_times": {"this_property": ["r²SCAN+SOC single point with band energies, 7 runs (4 atoms, 7×7×7 k-mesh): from 5 s (bands at 25 k-points) to 13 s (bands at 35 k-points) on 4 vCPUs, summing to 54 s.", "Gaussian-process model of a hybrid's correction to the bands, 3 runs: 1 to 2 s each on 4 vCPUs (AMD EPYC), summing to 4 s.", "HSE06+SOC single point with band energies, 2 runs (4 atoms, 5×5×5 k-mesh, light settings): 28 s (bands at 20 k-points) and 31 s (bands at 28 k-points) on 16 vCPUs.", "BoltzTraP2, band interpolation and Boltzmann transport (4 atoms, 7 bands, 80 irreducible k-points): 8 s on 4 vCPUs (AMD EPYC).", "BoltzTraP2, band interpolation and search for valleys (4 atoms, 7 bands, 80 irreducible k-points): 5 s on 4 vCPUs (AMD EPYC).", "Together these used 20 vCPU-minutes."]}}